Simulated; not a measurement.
{"formula": "In4GeSb2Te", "space_group": "I-42m", "property": "Mössbauer parameters", "of": {"nucleus": "121Sb"}, "method": {"name": "r²SCAN+rVV10", "program": "dft", "known_error": "In our tests its isomer shifts missed 16 measured ones by 0.5 mm/s on average, and its quadrupole couplings missed 83 measured ones of various elements, three of them Sb's, by 10% in the median."}, "notes": ["The parameters are for atoms at rest. The coupling is eQVzz, for a tabulated quadrupole moment Q of −543 mb (Stone, IAEA, INDC(NDS)-0833, 2021).", "The isomer shift is against InSb, from the density at the nucleus by a straight line that is fitted to measured shifts. In our tests that line put InSb itself at +0.47 mm/s, and not at zero. How well it ranks similar crystals hasn't been tested.", "Spin–orbit coupling is left out, which can move the gradients at and beside In, Sb and Te. In our tests it moved some heavy elements' by next to nothing, and Bi's in Bi₂Se₃ by over half.", "The remaining notes are on the crystal's structure and ground state.", "Without spin–orbit coupling, a narrow gap in r²SCAN+rVV10 of a compound of Sb, Te, Hg or Tl can be too wide as well as too narrow.", "With spin–orbit coupling a gap in r²SCAN+rVV10 is usually too narrow, so it needn't be nearer the real one than the gap without."], "structure": {"cell": {"a": 6.443, "c": 12.898}, "sites": [["In", "8i", 0.2283, 0.2283, 0.1226], ["Ge", "2a", 0, 0, 0], ["Sb", "4d", 0, 0.5, 0.25], ["Te", "2b", 0, 0, 0.5]], "relaxed_in": "r²SCAN+rVV10", "starting_structure": "a calculated one from the Materials Project"}, "values": {"sites": {"Sb": {"isomer_shift_mm_per_s": 0.48, "quadrupole_coupling_mm_per_s": -0.6, "Vzz_1e21_V_per_m2": 1.38, "asymmetry": 0, "Vzz_axis": "along c"}}}, "ground_state": {"method": "r²SCAN+rVV10", "program": "dft", "energy_above_hull_meV_per_atom": 6, "magnetic_order": "none"}, "notes_on_the_results": {"notes": ["By Löwdin's projections, Sb's valence shell holds 1.47 s and 3.53 p electrons, of which the p orbital along the axis of Vzz holds 1.17 electrons, and the two across it 1.18 each on average. These counts move charge from anions to cations, so they compare only between sites with like neighbours, and to about 0.03 electron. So small an imbalance says little about the gradient. In a few test crystals an s electron was worth about −19 mm/s of shift, and a p electron +1."]}, "run_times": {"this_property": ["r²SCAN+rVV10 single point with electric field gradients (8 atoms, 147 k-points): 15 s on 4 vCPUs (AMD EPYC).", "r²SCAN+rVV10 single point (8 atoms, 147 k-points): 20 s on 4 vCPUs (AMD EPYC).", "Together these used 2.3 vCPU-minutes."]}}